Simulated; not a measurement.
{"formula": "C14H6N4O7", "space_group": "P2_1", "property": "effective masses", "method": {"name": "r²SCAN+rVV10 without spin–orbit coupling or phonons, as the bare bands' conductivity masses, averaged over each edge's carriers at 300 K", "program": "The DFT code and BoltzTraP2 26.3.1"}, "notes": ["A carrier's mass is the harmonic mean over directions.", "The distance to the next band is the least at one k-point, among the states within 0.1 eV of the edge.", "A density-of-states mass gives the effective density of states at 300 K, and can lie under the conductivity mass where a band isn't parabolic.", "Values are capped at 50 mₑ. A heavier mass is only rough, and the interpolation's noise can make it far too light.", "Coordinates of k are in the reciprocal axes of the conventional cell."], "caution": "Some of these results are doubtful; see the notes after them.", "structure": {"cell": {"a": 8.636, "b": 7.371, "c": 10.409, "beta": 99.28}, "sites": [["C", "2a", 0.0047, 0, 0.2635], ["C", "2a", 0.0109, 0.3487, 0.6575], ["C", "2a", 0.0794, 0.6625, 0.9575], ["C", "2a", 0.0956, 0.8228, 0.4555], ["C", "2a", 0.1119, 0.5306, 0.8522], ["C", "2a", 0.1261, 0.1255, 0.3002], ["C", "2a", 0.2147, 0.9496, 0.4925], ["C", "2a", 0.2224, 0.7512, 0.0355], ["C", "2a", 0.2291, 0.1012, 0.4157], ["C", "2a", 0.285, 0.6876, 0.1614], ["C", "2a", 0.2904, 0.9067, -0.0009], ["C", "2a", 0.4037, 0.7829, 0.2472], ["C", "2a", 0.4027, 1.0098, 0.082], ["C", "2a", 0.4565, 0.9518, 0.2052], ["H", "2a", 0.0868, 0.7044, 0.5156], ["H", "2a", 0.1059, 0.2537, 0.6866], ["H", "2a", 0.1369, 0.2435, 0.2407], ["H", "2a", 0.2965, 0.929, 0.5817], ["H", "2a", 0.3204, 0.2001, 0.447], ["H", "2a", 0.4426, 0.1372, 0.0476], ["O", "2a", 0.0444, 0.1772, 0.0036], ["O", "2a", 0.1229, 0.9054, 0.8039], ["O", "2a", 0.2382, 0.4532, 0.8788], ["O", "2a", 0.3218, 0.0884, 0.8256], ["O", "2a", 0.3478, 0.5366, 0.3342], ["O", "2a", 0.365, 0.4951, 0.61], ["O", "2a", 0.4147, 0.7208, 0.7446], ["N", "2a", 0.2415, 0.9732, 0.8666], ["N", "2a", 0.2526, 0.5352, 0.218], ["N", "2a", 0.4326, 0.5641, 0.71], ["N", "2a", 0.4411, 0.6872, 0.3546]], "relaxed_in": "r²SCAN+rVV10", "starting_structure": "a measured one from the Crystallography Open Database"}, "values": {"electron_mass_mₑ": 15, "electron_masses_by_direction_mₑ": {"along a": 10, "along b": 10, "normal to the ab plane": "over 50"}, "electron_density_of_states_mass_mₑ": 9.6, "effective_density_of_conduction_states_at_300_K_per_cm3": 7.5e+20, "conduction_bottom_at": "Γ", "distance_to_the_next_conduction_band_eV": 0.0, "hole_mass_mₑ": 36, "hole_masses_by_direction_mₑ": {"along b": 26, "at 3° from a": 39, "at 3° from the normal to the ab plane": "over 50"}, "hole_density_of_states_mass_mₑ": 13, "effective_density_of_valence_states_at_300_K_per_cm3": 1.2e+21, "valence_top_at": "zone-boundary point k = (0.5, 0, −0.5)", "distance_to_the_next_valence_band_eV": 0.0}, "ground_state": {"method": "r²SCAN+rVV10", "program": "dft", "energy_above_hull_meV_per_atom": 572, "magnetic_order": "none"}, "notes_on_the_results": {"notes": ["Electrons, whose edge lies at Γ: 9.97 mₑ along a, 10.3 along b and 290 normal to the ab plane, with a harmonic mean of 15.0. Their density-of-states mass, with all bands and valleys, is 9.65 mₑ. At the edge's own wavevector, the next band lies 0.19 eV higher. Among the states within 0.1 eV of the edge, that vertical distance falls to zero.", "Holes, whose edge lies at the zone-boundary point k = (0.5, 0, −0.5): 25.7 mₑ along b, 39.0 at 3° from a and 51 at 3° from the normal to the ab plane, with a harmonic mean of 35.7. Their density-of-states mass, with all bands and valleys, is 13.0 mₑ. At the edge's own wavevector, the next band lies 0.11 eV lower. Among the states within 0.1 eV of the edge, that vertical distance falls to zero.", "HSE06 puts the valence top at Γ, so the holes' masses may differ from these.", "The remaining notes are on the crystal's structure and ground state.", "Its volume ends 6% smaller than in the measured structure from which it began. The calculation leaves out thermal and zero-point expansion.", "In our tests on crystals of molecules, so narrow a gap in r²SCAN+rVV10 was typically 25 to 40% narrower than HSE06's, which may itself be too narrow."], "on_the_method": {"known_error": "We have no test on crystals of molecules or on bands as narrow as its electrons' and holes', whose masses depend strongly on the functional, and whose real carriers often hop as small polarons."}}, "run_times": {"this_property": ["r²SCAN+rVV10 single point with band energies, 6 runs (62 atoms, 18 k-points): from 12 s (bands at 1 k-point) to 3.4 min (bands at 320 k-points) on 16 vCPUs, summing to 7.0 min.", "BoltzTraP2, band interpolation and Boltzmann transport (62 atoms, 8 bands, 141 irreducible k-points): 4 s on 4 vCPUs (Intel Xeon).", "Together these used 1.9 vCPU-hours."]}}